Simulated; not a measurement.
{"formula": "LuGeTe3", "space_group": "P-31m", "property": "refractive index and optical absorption", "method": {"name": "r²SCAN+rVV10 by independent particles, moved to HSE06's gap, without excitons, local fields, phonons or spin–orbit coupling", "program": "dft", "known_error": "In our tests on 54 crystals with direct gaps over 1.2 eV, it missed the refractive index measured below the gap by 3% on average, while Abbe numbers were about a quarter too high, and absorption near the edge was often only half the measured."}, "notes": ["Local fields would lower the index and the absorption most for light polarised perpendicular to its layers. In our tests on four layered semiconductors, that index less the one within the layers was 0.2 to 0.6 too high, so a large birefringence may be half the real one, and a small one many times too small or of the wrong sign. If p, d or f levels of Te form a band edge, spin–orbit coupling mixes them, which can brighten a weak or forbidden transition, though not one that parity forbids.", "The onsets share the error of HSE06's gap. In our tests on 150 semiconductors to which it gave 1 to 4 eV, HSE06 missed the measured gap by 0.3 eV on average, and was up to about 1 eV too narrow in ionic ones.", "Coordinates of k are in the reciprocal axes of the conventional cell.", "The remaining notes are on the crystal's structure and ground state.", "Without spin–orbit coupling, a narrow gap in r²SCAN+rVV10 of a compound of Sb, Te, Hg or Tl can be too wide as well as too narrow.", "With spin–orbit coupling a gap in r²SCAN+rVV10 is usually too narrow, so it needn't be nearer the real one than the gap without."], "caution": "Some of these results are doubtful; see the notes after them.", "values": {"refractive_index_at_long_wavelengths": 3.05, "electronic_permittivity": 9.28, "refractive_index_at_589_nm": 3.72, "refractive_index_at_589_nm_by_polarisation": {"across c": 3.93, "along c": 3.27}, "birefringence_at_long_wavelengths": 0.394, "birefringence_at_589_nm": 0.658, "abbe_number": null, "onset_of_direct_absorption_at_1_per_μm_eV": 1.6, "onset_above_band_gap_eV": 0.4, "onset_of_direct_absorption_at_10_per_μm_eV": 2.25, "direct_absorption_at_589_nm_per_μm": 7.1, "efficiency_of_an_ideal_solar_cell_0.5_μm_thick_by_direct_absorption_percent": 20.5}, "structure": {"cell": {"a": 7.215, "c": 7.241}, "sites": [["Lu", "2c", "1/3", "2/3", 0], ["Ge", "2e", 0, 0, 0.1657], ["Te", "6k", 0.3442, 0, 0.265]], "relaxed_in": "r²SCAN+rVV10", "starting_structure": "a guess, made by putting other elements into another crystal's structure, and relaxing or resizing it with learned potentials"}, "ground_state": {"method": "r²SCAN+rVV10", "program": "dft", "energy_above_hull_meV_per_atom": 0, "magnetic_order": "none"}, "notes_on_the_results": {"notes": ["Every transition is moved up by 0.34 eV, which makes the least direct gap 1.57 eV, as in HSE06. The band gap in HSE06 is 1.20 eV, and without phonons nothing is absorbed between the two.", "The transition across r²SCAN+rVV10's least direct gap, at a point near k = (0.62, −0.25, 0.12), is weak: its Kane energy 2|p|²/m is 0.21 eV, as a mean over polarisations (0.31 across c and 0.00 along c). The first transition at that point whose mean Kane energy is 1 eV or more lies 1.19 eV higher.", "The polarisations' onsets lie close together: their spread, from where one reaches 1 per μm to where all do, is 0.05 eV.", "Up to 9 eV, the mean ε₂, smoothed by 0.1 eV, has peaks of 12 at 3.5 eV and 11 at 4.8 eV.", "Light of 589 nm lies above the direct gap, so the index there is the real part of a complex one, which we haven't tested and which can change fast with the wavelength. The mean index rises by 0.4589 from 656 to 486 nm, for an Abbe number of 5.9, which doesn't count, since the crystal absorbs at or near those wavelengths.", "Sunlight (AM1.5G) offers 39.8 mA/cm² above the band gap of 1.20 eV, of which a film 500 nm thick on a mirror, with no reflection at its front, absorbs 24.8 by direct transitions. With only the radiative loss of a perfect absorber with that gap, a film's efficiency would be 20.5%. With so indirect a gap a real film also absorbs with a phonon's help, as silicon does, and could be far more efficient.", "Spin–orbit coupling, which is left out, narrows the least direct gap by 0.09 eV, and may move the onsets by as much."]}, "run_times": {"this_property": ["HSE06 single point with band energies (10 atoms, 4×4×4 k-mesh, bands at 5 k-points): 64 s on 16 vCPUs (Intel Xeon).", "r²SCAN+rVV10 single point with independent-particle optics (10 atoms, 5×5×5 k-mesh, 154 bands, k·p interpolation between the k-points): 1.7 min on 4 vCPUs (Intel Xeon).", "r²SCAN+rVV10 single point with independent-particle optics (10 atoms, 5×5×5 k-mesh, 1 k-point for the optics, 27 empty bands): 55 s on 4 vCPUs (Intel Xeon).", "Together these used 27 vCPU-minutes."]}}